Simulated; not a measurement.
{"subject": "Diffusion of one Rh adatom on Ti(0001)", "series": ["Adatoms on Ti(0001), in which the adatom changes", "Rh adatoms on metals' close-packed faces, in which the substrate's metal changes"], "substrate": "The cell has Ti₆₄ and one adatom, in 11.60 × 11.60 Å at 60°, and is 22.2 Å high. It was cut from the hcp crystal (a = 2.901 Å in PBEsol, and r²SCAN+rVV10's c/a of 1.580), with close-packed rows along x, and its lowest 32 atoms are held. In PBEsol the slab's moments of over 0.3 μB are all parallel. The clean slab was relaxed in each semilocal method, also from one random shake, which found nothing lower by over 0.02 eV. No other reconstruction was tried, whatever the real face does.", "method": {"PBEsol": "Plane-wave PAW in the DFT code, with a cutoff of 420 eV (the middle of a smooth one), 3 × 3 k-points centred on Γ, Gaussian smearing of 0.15 eV extrapolated to zero, and a dipole correction. Spin is collinear, with a free moment. Each site and saddle is converged to 0.03 eV/Å on DFT's own forces, and each saddle's DFT curvature along its path is negative or nearly zero, unless a doubt says otherwise. Forces had an SCF tolerance of 1e-6 eV an atom, which is looser than the default. Each energy had the default, and the program's search for lower electronic states. In a magnetic slab that search keeps the order of the slab's moments.", "r²SCAN+rVV10": "Converged in the same way at its own lattice constant (+0.9%), with a cutoff of 450 eV. Its points began at PBEsol's, and it had no search of its own for other sites or paths.", "RPBE": "Converged in the same way at its own lattice constant (+2.3%), with a cutoff of 420 eV. Its points began at PBEsol's, and it had no search of its own for other sites or paths.", "search": "The learned potential PET-MAD-S v1.6.0 and then PET-OMAD-S v1.0.0, corrected to this case's 8 PBEsol points, proposed the structures. From 6 unlike places it found 1 site and traced 1 path between sites, and 1 exchange with one surface atom, of which DFT followed the lowest if it came within about 0.6 eV of the hops. Every energy here is DFT's, but which sites a saddle joins, and the stability of each point in other directions, rest on that corrected potential. An exchange that DFT didn't follow can still end far below the adatom's lowest site.", "left_out": "The energies have no zero-point or thermal part, and no spin–orbit coupling. The cell is neutral, and the surface has no defects but those named."}, "known_errors": ["Against 87 measured barriers on flat faces, mostly of metals, r²SCAN+rVV10's median error is 26% (0.08 eV), more often too high than too low, which misses our mark of 20%. Between cases that share an adatom or a substrate and differ by over 0.1 eV, it has the right order in 169 of 186 pairs, with a mean error of 47% of the mean difference. The measurements have errors too, and those of different laboratories sometimes differ severalfold. On the 67 that all three have, the median errors are 25% in r²SCAN+rVV10, 26% in PBEsol and 19% in RPBE.", "Against 26 measured adsorption energies of metal atoms, nearly all on metals, r²SCAN+rVV10's median error is 26% (0.53 eV; always guessing the measured median gives 15%), and it binds too strongly in 21. That misses our mark of 10%.", "A harder search from other starts, begun on another potential, was made for 24 random cases of this sort. It changed none of 31 barriers by over 0.03 eV, and 2 more had a value in only one of the searches. Rearranged structures are only met by chance, and it met one over 0.1 eV below the usual search's lowest in 1 of those cases. In one its lowest site was 1.6 eV (20%) higher.", "In 15 random cases on flat metals, two more layers with a finer k-mesh and more vacuum changed barriers by a mean of 0.01 eV (2% of their mean size) and at most 0.03 eV, and adsorption energies by a mean of 0.04 eV (1% or less of their mean size) and at most 0.14 eV. In 1 case the larger cell gave no barrier. In one more the two cells' lowest sites were unlike structures, 2.8 eV apart.", "In 11 random cases on flat metals, a wider cell changed barriers by a mean of 0.01 eV (3% of their mean size) and at most 0.07 eV, and adsorption energies by a mean of 0.04 eV (1% of their mean size) and at most 0.11 eV. In one more the two cells' lowest sites were unlike structures, 1.1 eV apart."], "meanings": "An adsorption energy is from the clean slab and the free atom, and is negative where the atom binds. A barrier for hopping is the highest saddle on the lowest route that was found from the adatom's lowest site to a copy of it, less that site's energy. A structure counts as rearranged, and not as a site, if an atom of the slab has left its place, or if the adatom lies over 2 Å below where it would touch the slab from above (by covalent radii).", "doubts": ["Some of these results are doubtful; see the notes after them."], "energies_eV": {"barrier for hopping, in the easiest direction": {"PBEsol": 0.313, "r²SCAN+rVV10": 0.217, "RPBE": 0.264}, "adsorption energy": {"PBEsol": -7.659, "r²SCAN+rVV10": -6.31, "RPBE": -6.163}}, "agreement_between_methods": ["The barrier for hopping spans 0.096 eV among these 3 methods, or 36% of their mean size.", "The adsorption energy spans 1.496 eV among these 3 methods, or 22% of their mean size.", "They agree on the sign of each energy that more than one of them gives."], "rates_per_second": {"about": "At 25, 100, 250 and 400 °C, for crossing one copy of that saddle from the site that its barrier counts from, by transition-state theory with no tunnelling or recrossing. Every method takes PBEsol's prefactors, which treat the adatom alone, on a held slab, as a quantum harmonic oscillator. The prefactors haven't been checked against measurements, and an error of 0.1 eV in a barrier changes a rate 49-fold at 25 °C and 5.6-fold at 400 °C.", "hopping, in the easiest direction": {"prefactor": "2.5e12, 2.5e12, 2.5e12, 2.5e12 (from vibrations of 2.5, 2.6 and 6.2 THz at the site, and 2.6 and 6.1 THz across the saddle)", "PBEsol": "1.3e7, 1.5e8, 2.4e9, 1.1e10", "r²SCAN+rVV10": "5.4e8, 3.0e9, 2.0e10, 6.0e10", "RPBE": "8.7e7, 6.9e8, 7.2e9, 2.7e10", "fastest_over_slowest": "42, 20, 8.4, 5.2"}}, "routes_in_PBEsol": {"barrier for hopping, in the easiest direction": "Routes of this height span the whole plane. On the corrected potential one of them has 1 move, of 2.9 Å, and advances by (1.4, 2.5) Å."}, "sites_and_saddles_in_PBEsol": {"lowest site": {"place": "an fcc hollow (above no atom of the second layer)", "nearest_neighbours_A": "3 Ti at 2.37", "height_over_the_clean_slab's_outermost_atom_A": 1.61, "most_displaced_atom_of_the_slab": "Ti, by 0.13 Å", "adatom's_Hirshfeld_moment_muB_along_the_top_layer's": 0.0, "change_in_the_work_function_eV": -0.06, "atoms_around_the_adatom_A": "Rh 0.00 0.00 0.00; Ti -1.45 0.82 -1.68; Ti 1.45 0.83 -1.68; Ti 0.00 -1.68 -1.67; Ti 0.00 3.25 -1.51; Ti 2.83 -1.64 -1.52; Ti -2.83 -1.64 -1.52; Ti 0.00 1.70 -3.82; Ti -1.48 -0.87 -3.82; Ti 1.48 -0.86 -3.82"}, "saddle of the hop": {"energy_over_the_lowest_site_eV": 0.313, "place": "0.3 Å from an hcp hollow (above an atom of the second layer)", "nearest_neighbours_A": "1 Ti at 2.29, 2 Ti at 2.44", "height_over_the_clean_slab's_outermost_atom_A": 1.65, "most_displaced_atom_of_the_slab": "Ti, by 0.21 Å", "adatom's_Hirshfeld_moment_muB_along_the_top_layer's": 0.0, "change_in_the_work_function_eV": -0.04, "adatom's_rough_share_of_the_motion_along_the_path": 0.66, "atoms_around_the_adatom_A": "Rh 0.00 0.00 0.00; Ti 1.17 -0.67 -1.86; Ti -0.33 1.80 -1.61; Ti -1.73 -0.61 -1.61; Ti -0.29 -3.13 -1.52; Ti 2.57 1.82 -1.52; Ti -0.38 0.22 -3.91; Ti -3.25 1.88 -1.65"}}, "clean_surface": {"work_function_eV": {"PBEsol": 4.47, "r²SCAN+rVV10": 4.04, "RPBE": 4.0}, "top_layer's_d_band_centre_from_the_Fermi_level_eV": {"PBEsol": {"Ti": 1.05}}, "largest_Hirshfeld_moment_of_an_atom_muB": {"PBEsol": 0.77, "r²SCAN+rVV10": 1.68, "RPBE": 1.19}}, "free_atom": {"moment_muB": {"PBEsol": 3.0, "r²SCAN+rVV10": 3.0, "RPBE": 3.0}}, "notes_on_the_results": {"doubts": ["For the lowest site, saddle of the hop and clean slab, the program warned in PBEsol that it couldn't confirm the electronic state as the lowest."]}, "run_times": ["r²SCAN+rVV10 relaxation of a bulk metal in the DFT code (2 atoms): 12 s on 8 vCPUs (AMD EPYC).", "r²SCAN+rVV10 relaxation of a clean slab (64 atoms): 1,138 s on 16 vCPUs (AMD EPYC).", "PBEsol relaxation of a bulk metal in the DFT code (2 atoms): 9 s on 8 vCPUs (AMD EPYC).", "PBEsol relaxation of a clean slab, 2 runs (64 atoms): 132 to 874 s each on 16 vCPUs (AMD EPYC).", "search for sites and paths on the learned potential PET-MAD-S v1.6.0 (65 atoms): 255 s on 8 vCPUs (AMD EPYC).", "PBEsol single points that steer the search in the DFT code, 3 runs (65 atoms): 285 to 719 s each on 16 vCPUs (AMD EPYC 9755, Intel Xeon).", "search for sites and paths on the learned potential PET-OMAD-S v1.0.0, corrected to the DFT points so far, 3 runs (65 atoms): 61 to 144 s each on 8 vCPUs (AMD EPYC, Intel Xeon).", "PBEsol points that settle a minimum, and its search for lower states, in the DFT code (65 atoms): 1,234 s on 16 vCPUs (AMD EPYC).", "PBEsol points that settle a saddle, and its search for lower states, in the DFT code (65 atoms): 1,620 s on 16 vCPUs (AMD EPYC).", "PBEsol single point of a clean slab, with the search for lower states, in the DFT code (64 atoms): 888 s on 16 vCPUs (AMD EPYC).", "PBEsol states of a free atom in the DFT code (1 atoms): 15 s on 8 vCPUs (AMD EPYC).", "PBEsol single points for the adatom's vibrations in the DFT code, 2 runs (65 atoms): 324 to 414 s each on 16 vCPUs (AMD EPYC, Intel Xeon 6975P-C).", "r²SCAN+rVV10 single point of a clean slab, with the search for lower states, in the DFT code (64 atoms): 332 s on 16 vCPUs (AMD EPYC).", "r²SCAN+rVV10 states of a free atom in the DFT code (1 atoms): 35 s on 8 vCPUs (AMD EPYC).", "r²SCAN+rVV10 points that settle a minimum, and its search for lower states, in the DFT code (65 atoms): 1,613 s on 16 vCPUs (AMD EPYC 9755).", "r²SCAN+rVV10 points that settle a saddle, and its search for lower states, in the DFT code (65 atoms): 1,310 s on 16 vCPUs (Intel Xeon 6975P-C).", "RPBE relaxation of a bulk metal in the DFT code (2 atoms): 9 s on 8 vCPUs (AMD EPYC).", "RPBE relaxation of a clean slab, 2 runs (64 atoms): 93 to 278 s each on 16 vCPUs (AMD EPYC).", "RPBE single point of a clean slab, with the search for lower states, in the DFT code (64 atoms): 273 s on 16 vCPUs (AMD EPYC).", "RPBE states of a free atom in the DFT code (1 atoms): 13 s on 8 vCPUs (AMD EPYC).", "RPBE points that settle a minimum, and its search for lower states, in the DFT code (65 atoms): 650 s on 16 vCPUs (Intel Xeon 6975P-C).", "RPBE points that settle a saddle, and its search for lower states, in the DFT code (65 atoms): 829 s on 16 vCPUs (AMD EPYC)."]}